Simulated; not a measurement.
{"material": "amorphous Al₇₉Ti₂₁ oxide", "nominal_atomic_percent": {"Al": 30.33, "O": 61.61, "Ti": 8.06}, "how_its_cells_were_made": "The learned potential PET-MAD-S 1.6 cooled 6 melts of about 99 atoms (starting temperature 2800 to 3600 K) at 62 to 79 K/ps, with its pressure corrected to DFT's, to 45% of their starting temperature, and then to 300 K in a few ps. VASP, in r²SCAN+rVV10 without spin, then relaxed each glass's atoms and volume at 0 K. Springs kept the hot anions from pairing. So fast a quench leaves more disorder than a real glass has, and the composition may really crystallise or unmix.", "cell": "Number 6 of 6. One cell's values scatter about the glass's.", "atoms_in_the_cell": {"Al": 30, "O": 61, "Ti": 8}, "structure": {"method": "A learned potential's quench, last relaxed in r²SCAN+rVV10 by our DFT code.", "cubic_cell_side_angstrom": 10.143, "positions_angstrom": {"Al": [[5.69, 8.05, 9.84], [4.41, 7.39, 3.98], [3.58, 7.1, 1.13], [0.29, 9.33, 4.59], [3.43, 9.65, 4.98], [3.98, 1.46, 6.82], [10.14, 3.15, 2.87], [9.5, 5.54, 1.26], [8.02, 1.21, 3.21], [7.2, 4.28, 2.95], [1.54, 8.96, 9.9], [2.44, 0.41, 2.38], [5.28, 2.81, 8.91], [1.68, 3.83, 0.39], [0.59, 1.34, 10.09], [1.59, 3.53, 7.83], [3.6, 8.73, 7.9], [6.52, 2.14, 5.88], [1.3, 6.35, 9.08], [7.15, 5.26, 9.68], [8.69, 8.09, 9.64], [9.63, 5.98, 4.43], [9.31, 4.89, 7.01], [8.41, 2.76, 8.66], [10.1, 9.3, 7.45], [7.17, 6.47, 5.31], [5.6, 9.5, 2.33], [4.29, 0.58, 10.11], [2.18, 5.36, 3.22], [7.42, 0.79, 0.28]], "O": [[2.76, 4.59, 1.58], [6.92, 8.19, 5.63], [4.44, 6.7, 9.76], [4.74, 9.12, 3.88], [0.82, 8.23, 6.2], [6.25, 3.46, 4.6], [1.98, 7.33, 0.43], [10.02, 0.31, 6.0], [3.62, 5.4, 6.55], [6.75, 0.86, 2.05], [2.65, 7.21, 7.99], [9.37, 4.01, 5.4], [3.2, 6.77, 2.84], [9.4, 0.07, 3.21], [0.89, 5.34, 7.47], [0.27, 4.98, 2.76], [0.7, 2.68, 1.38], [5.95, 9.87, 9.98], [4.25, 1.42, 8.55], [7.12, 8.56, 2.86], [5.82, 0.56, 6.47], [3.28, 9.33, 9.5], [3.86, 1.33, 4.98], [3.33, 7.77, 5.36], [1.32, 0.05, 1.07], [8.42, 2.91, 2.82], [0.72, 2.38, 4.29], [0.5, 5.11, 0.0], [8.85, 6.33, 6.07], [5.51, 6.16, 4.42], [5.57, 4.57, 9.11], [7.18, 7.07, 9.56], [7.96, 5.68, 3.79], [10.02, 2.97, 7.58], [5.6, 4.24, 2.22], [9.28, 7.24, 1.1], [3.2, 9.93, 6.73], [5.32, 8.28, 7.96], [0.78, 0.02, 8.77], [2.85, 2.08, 2.79], [1.68, 2.54, 9.32], [9.8, 7.77, 3.83], [0.17, 7.78, 8.88], [6.83, 2.24, 9.45], [5.11, 7.97, 1.45], [1.32, 5.85, 4.74], [7.84, 1.4, 4.9], [8.45, 9.45, 0.6], [4.03, 0.12, 1.68], [7.84, 2.32, 7.04], [8.32, 4.59, 8.52], [4.4, 2.46, 0.49], [8.34, 9.11, 7.99], [2.49, 2.68, 6.57], [6.34, 5.47, 6.61], [5.16, 3.0, 6.89], [3.3, 4.18, 4.11], [1.95, 9.78, 3.93], [9.02, 1.65, 9.9], [7.89, 4.86, 1.12], [2.74, 4.69, 9.0]], "Ti": [[4.16, 5.59, 8.32], [4.13, 3.33, 2.04], [9.37, 2.19, 5.88], [2.54, 2.58, 4.64], [5.15, 4.66, 5.59], [8.75, 8.58, 2.37], [1.99, 6.79, 6.18], [6.69, 9.19, 7.02]]}}, "density": {"method": "The volume that VASP's r²SCAN+rVV10 gave after the learned potential's quench.", "known_error": "It was 4% from the measured density (root mean square) in 45 oxide glasses and dense films.", "g_per_cm3": 3.45}, "thermal_conductivity": {"method": "Calculated by the harmonic theory of Allen and Feldman, in r²SCAN+rVV10 without spin, by our plane-wave PAW DFT code. That relaxed the cell's atoms again at its volume, to 0.003 eV/Å, and found its force constants by perturbation theory, at 500 eV and Γ. They were interpolated to 4×4×4 wavevectors, with the long-ranged forces of the Born charges. A mode's diffusivity sums its couplings to the others by the heat flux, and we gave that sum's delta function a Gaussian's standard deviation of 1.5 meV, which is four spacings of the lower half of the modes. The modes have Bose–Einstein statistics, and the structure is frozen at every temperature. Anharmonicity, the long free paths of sound waves, any electrons' heat and a film's interfaces are left out.", "known_error": "It usually reads low, and it failed its check on films. For about 55 bulk oxide glasses at room temperature, it gave a median 0.8 of the measured value, and 0.65 to 1.1 for eight in ten. About a quarter of those were measured as diffusivities, which we multiplied by our own heat capacities. For 19 oxide and nitride films the median was 0.8 too, but that range was 0.5 to 1.6, and it predicted the changes between one laboratory's films no better than assuming none. In–Zn and In–Ga–Zn oxides read 0.45 to 0.75, and no oxide of Hf or Zr could be checked. Other temperatures are nearly unchecked, and the cold values can be much lower still, as Si₃N₄'s was at 100 K.", "cautions": ["Some of these results are doubtful; see the notes after them."], "at_300_k_w_per_m_k": 1.49, "along_x_y_and_z_at_300_k_w_per_m_k": [1.54, 1.41, 1.52], "by_temperature_w_per_m_k": {"100 K": 0.553, "150 K": 0.887, "200 K": 1.15, "250 K": 1.34, "300 K": 1.49, "400 K": 1.67, "500 K": 1.78, "600 K": 1.84}, "notes_on_the_results": {"cautions": ["In this cell, halving or doubling the Gaussian changes the value at 100 K by 12%."]}}, "dielectric_response": {"method": "Perturbation theory in r²SCAN+rVV10 by our DFT code, on a shifted 2×2×2 mesh, with the ions' part from the harmonic modes at Γ. One soft mode can dominate that part in a cell.", "known_error": "These weren't themselves checked against measurements. In 356 oxide cells both constants were a median 2% above those of a method in VASP, whose static constant erred by about 25% against measured oxides. That one was 1.6 to 1.8 times too high for five of nine films with much La or Zr, and only 0.4 to 0.6 of the four highest measured constants, those of Nb₂O₅, SrTa₂O₆, LaLuO₃ and a bismuth borate.", "electronic_dielectric_constant": 3.4, "static_dielectric_constant": 12.8, "mean_born_charges_e": {"Al": 2.97, "O": -2.0, "Ti": 4.16}}, "run_times": ["r²SCAN+rVV10 relaxation, perturbation theory with a field and Allen–Feldman sums in our DFT code (99 atoms): 390 s on 16 vCPUs (AMD EPYC)."]}